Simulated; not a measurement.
{"formula": "InGa3N4", "space_group": "Cm", "property": "Pockels effect", "method": {"name": "r²SCAN perturbation theory for χ⁽²⁾, the Raman tensors, the Born charges and the vibrations at Γ, in a clamped cell at 0 K and at low optical frequency", "program": "The DFT code, with our own scripts for combining those by Veithen, Gonze and Ghosez's formula", "known_error": "In our tests on three crystals whose gaps in r²SCAN are under 1.5 eV, CdSe's r was 0.9 times the measured one, GaAs's 1.4 times, and CuCl's had the wrong sign."}, "notes": ["r is in Voigt's notation, with x along a, y along b and z normal to both. Symmetry gives the entries that aren't listed, and all change sign in the inverted crystal.", "Each largest value is over all polarisations of the light and directions of the field. The field's sense, which isn't given, is the one that makes r positive, and its parts' signs follow that.", "A field E changes the refractive index n by −n³rE/2.", "A direction in square brackets is a lattice vector's.", "The electrons' and the ions' parts are given for the six largest entries only.", "The remaining notes are on the crystal's structure and ground state.", "The gap in r²SCAN is typically 20 to 30% too narrow, by our tests."], "structure": {"cell": {"a": 12.063, "b": 3.266, "c": 5.681, "beta": 117.8}, "sites": [["In", "2a", 0, 0, 0], ["Ga", "2a", 0.2459, 0, 0.5812], ["Ga", "2a", 0.4981, 0, 0.5038], ["Ga", "2a", 0.7542, 0, 0.0913], ["N", "2a", 0.1994, 0, 0.1997], ["N", "2a", 0.4265, 0, 0.7427], ["N", "2a", 0.6864, 0, 0.6925], ["N", "2a", 0.9374, 0, 0.2919]], "relaxed_in": "r²SCAN", "starting_structure": "an ordered model of a disordered alloy, made by putting other elements into a structure from the Materials Project or the Crystallography Open Database and relaxing it with the learned potential PET-OMat"}, "values": {"largest_r_pm_per_V": 0.97, "largest_n3r_pm_per_V": 14.8, "largest_n3r_over_the_permittivity_along_the_field_pm_per_V": 1.29, "of_the_largest_r": {"light_polarised": "along [101]", "field": "at θ = 52° from z and φ = 0° from x", "electrons_part_pm_per_V": -0.25, "ions_part_pm_per_V": 1.21, "clamped_permittivity_along_the_field": 11.4, "vibrations_that_give_most": [{"frequency_cm-1": 502, "part_pm_per_V": 0.87, "kinetic_energy": "85% on N and 15% on Ga"}, {"frequency_cm-1": 490, "part_pm_per_V": 0.29, "kinetic_energy": "85% on N and 15% on Ga"}]}, "r_pm_per_V": {"r23": -0.7, "r51": 0.62, "r13": 0.62, "r21": -0.62, "r42": -0.54, "r33": -0.5, "r62": -0.34, "r11": 0.33, "r53": 0.27, "r31": -0.06}, "electrons_parts_pm_per_V": {"r23": -0.52, "r51": -0.14, "r13": -0.14, "r21": 0.18, "r42": -0.51, "r33": 0.11}, "ions_parts_pm_per_V": {"r23": -0.18, "r51": 0.76, "r13": 0.76, "r21": -0.8, "r42": -0.02, "r33": -0.62}, "refractive_indices_for_light_polarised": {"along b": 2.436, "at θ = 38° from z and φ = 180° from x": 2.443, "at θ = 52° from z and φ = 0° from x": 2.484}}, "ground_state": {"method": "r²SCAN", "program": "dft", "energy_above_hull_meV_per_atom": 55, "magnetic_order": "none"}, "notes_on_the_results": {"notes": ["The electrons' response keeps r²SCAN's own gap, which is about 1.4 eV on its k-mesh, though a mesh can miss the band edges. The cell is clamped, as above its acoustic resonances, so the part that a piezoelectric strain adds is left out.", "The product n³r is largest for about the same light and field as r.", "The ratio of n³r to the clamped permittivity along the field is largest for about the same light and field as r."]}, "run_times": {"this_property": ["r²SCAN DFPT Raman tensors and χ⁽²⁾ with their ground state (8 atoms, 196 k-points, 2,560-point k-mesh for the density and further k-points of its own for the field's response): 12 min on 16 vCPUs (Intel Xeon).", "r²SCAN DFPT Γ-point phonons, permittivity and Born charges with their ground state (8 atoms, 240 k-points, 1,080-point k-mesh for the density and further k-points of its own for the field's response): 61 s on 16 vCPUs (AMD EPYC).", "Together these used 3.6 vCPU-hours."]}}